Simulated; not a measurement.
{"molecule": "WOBr", "what": "How bromooxotungsten ionises, takes up an electron and breaks into ions, in the gas", "formula": "BrOW", "about": "Each species is calculated as one molecule in vacuum, in its lowest form found. Molecules are chosen to fill series, and some have never been made.", "series": ["The ions of MOBr, in the gas", "The ions of W(O)X, in the gas", "The ions of WOₙBr, in the gas", "The ions of WOBrₙ, in the gas", "Ions by the loss of O from MOBr, in the gas", "Ions by the loss of O from W(O)X, in the gas", "Ions by the loss of O from WOBrₙ, in the gas", "Ions by the loss of Br from MOBr, in the gas", "Ions by the loss of X from W(O)X, in the gas", "Ions by the loss of Br from WOₙBr, in the gas", "Ions by the loss of Br from WOBrₙ, in the gas"], "method": {"program": "PySCF 2.15.1, with density fitting. Our own code converges most of its orbitals, by direct minimisation, moves the atoms, and does some of its sums in a faster order.", "structures": "Relaxed in ωB97X-D3(BJ) and def2-TZVP (def2-SVP on C and H past 12 atoms), with core potentials beyond Kr, and with diffuse s and p functions for an anion. Differences of its forces gave the harmonic vibrations. Hirshfeld's charges and spins rest on spherical, spin-restricted Hartree–Fock atoms in their ground configurations, with fractional fillings.", "search": "A neutral's shapes, conformers and spins were searched with the learned potential OrbMol-v2, and then with DFT. Each ion was relaxed in its likely spins, first in def2-SVP, from the neutral's structure, from forms that the potential proposed and, with up to 8 atoms, from stretched and bent ones. It's the lowest form that any start reached, even if its bonds changed. Other isomers weren't searched for, and may lie lower.", "energies": "Differences of single points on those structures, with all electrons and scalar relativity (X2C), in x2c-TZVPPall with diffuse s, p and d functions (on H, x2c-TZVPall with a diffuse s). Each electronic state is the lowest found in ωB97X-D3(BJ), and the other methods start from it. Open shells are unrestricted, and so is a singlet where that was found to lower it. The main method is ωB97M-V, whose VV10 term is added after convergence, and B2GP-PLYP is a double hybrid. Each species has the spin that is lowest in ωB97M-V, unless all three other functionals put another lower. PBE0, and r²SCAN more so, tend to spread a hole or an extra electron too widely, which makes such ions too stable. An anion counts only if it holds its electron, in ωB97M-V and at its own structure, since the energy of one that doesn't depends on the basis.", "CCSD(T)": "On BHandHLYP's determinant of the same state, in x2c-QZVPPall with diffuse s to f functions (on H, x2c-TZVPPall with diffuse s and p). The empty orbitals are cut to the natural ones with fillings over about 10⁻⁴, and MP2 adds the rest. The valence is correlated, with the outer core of groups 1 to 12 and the filled d shell of groups 13 and 14. It isn't extrapolated to a complete basis.", "shared_terms": "Every method's value includes the same spin–orbit shift, from two-component X2C with Boettger's screening, in a split-valence basis, with 30% exact and 70% non-collinear Slater exchange, whose spin part is scaled where a transition metal's spin would otherwise change. In tests that scaling itself lowered a state by up to 0.14 eV (2% of an ionisation energy), and which states had it isn't recorded. The shift can also miss much of a degenerate level's lowering, which matters most in small radicals of heavy metals. Adiabatic values and thresholds are for 0 K, with the same unscaled zero-point energies. Vertical ones have none. An affinity is positive where the anion lies below the neutral.", "neutrals_whose_search_was_refined_in_PBE0-D3(BJ)_in_dft": ["WBr", "WO"]}, "checks_against_measurements": ["On 24 measured vertical ionisation energies of transition metals' compounds (d⁰ and d¹⁰ halides and oxides, metallocenes and two carbonyls), ωB97M-V is off by a mean of 0.22 eV (2.3%), which passes the limit of 5% that was set beforehand, as do its trends. It had no case like this one, so this counts as unchecked.", "On 23 measured adiabatic ionisation energies of transition metals' compounds (small oxides, carbonyls, Cp compounds and three monofluorides), ωB97M-V is off by a mean of 0.22 eV (2.9%), which passes the limit of 5% that was set beforehand, as do its trends. It had no case like this one, so this counts as unchecked.", "On 36 measured adiabatic electron affinities of transition metals' compounds (mostly oxides and carbonyls, with only two halides), ωB97M-V is off by a mean of 0.20 eV (9.8%), which passes the limit of 12% that was set beforehand, as do its trends. It had no case like this one, so this counts as unchecked.", "On 14 measured vertical detachment energies (two thirds of them of metal halides' closed-shell anions), ωB97M-V is off by a mean of 0.13 eV (2.7%), but that is too few to judge. It gave no value for 1 more. Its mean signed error is -2.0%, and its largest is 0.22 eV. Its differences between related molecules are 17% off, and 5 of the 5 that are clearly not zero have the right sign. The other methods' mean errors are PBE0-D3(BJ) 11.1% on 14, r²SCAN-D4 15.0% on 14, B2GP-PLYP-D3(BJ) 5.4% on 14, CCSD(T) 1.2% on 14.", "On 16 measured thresholds of dissociative ionisation (of halomethanes, three hydrides and three carbonyls), ωB97M-V is off by a mean of 0.25 eV (2.1%), which passes the limit of 3% that was set beforehand, as do its trends. It had no case like this one, so this counts as unchecked.", "Vertical affinities and the other thresholds have no check of their own."], "check_of_the_search": "120 of these molecules, of up to 25 atoms, were drawn at random and calculated again from other starts, with twice the search. Of 63 main-group ones, 59 kept their ionisation energies and adiabatic affinity within 0.05 eV (about 0.5% of an ionisation energy), and in 1 a value changed by over 0.2 eV or only one search found the ion. Of 57 with a transition metal, 54 kept their ionisation energies and adiabatic affinity within 0.05 eV (about 0.5% of an ionisation energy), and in none a value changed by over 0.2 eV or only one search found the ion.", "check_in_a_second_code": "Psi4 1.11 repeated ωB97M-V's single points for 56 small molecules drawn at random, from its own first guess and with no search for the electronic state. Of 99 adiabatic ionisation energies and affinities, 88 agree within 0.02 eV (about 0.2% of an ionisation energy, or 1% of an affinity), and 9 differ by over 0.1 eV. In 8 of those Psi4's total energies are the higher, as they would be if it stopped in a higher state. The median difference is 0.3 meV. ", "doubts": ["Some of these results are doubtful; see the notes after them."], "ionisation": {"vertical_ionisation_energy": {"eV": {"ωB97M-V": 8.96, "PBE0-D3(BJ)": 9.0, "r²SCAN-D4": 8.96, "B2GP-PLYP-D3(BJ)": 8.84, "CCSD(T)": 8.91}, "agreement": "They agree on its sign, and span 0.16 eV (2% of ωB97M-V's).", "of_which_eV": {"spin–orbit": -0.02}}, "adiabatic_ionisation_energy": {"eV": {"ωB97M-V": 8.42, "PBE0-D3(BJ)": 8.4, "r²SCAN-D4": 8.34, "B2GP-PLYP-D3(BJ)": 8.25, "CCSD(T)": 8.4}, "agreement": "They agree on its sign, and span 0.17 eV (2% of ωB97M-V's).", "of_which_eV": {"zero-point": 0.01, "spin–orbit": -0.03}}, "the_ion's_relaxation_from_the_neutral's_structure_in_ωB97M-V_eV": -0.54, "the_orbital_that_is_emptied_in_ωB97M-V": {"percent_on": {"W 6s": 40, "W 5d": 36, "O 2p": 10, "Br 4p": 7, "beyond the free atoms' filled and partly filled shells": 6}, "rms_radius_Å": 1.6, "without_that_electron_it_is_a": "triplet"}}, "attachment": {"vertical_electron_affinity": {"eV": {"ωB97M-V": 1.89, "PBE0-D3(BJ)": 1.62, "r²SCAN-D4": 1.5, "B2GP-PLYP-D3(BJ)": 1.77, "CCSD(T)": 1.8}, "agreement": "They agree on its sign, and span 0.39 eV (21% of ωB97M-V's).", "of_which_eV": {"spin–orbit": 0.05}}, "adiabatic_electron_affinity": {"eV": {"ωB97M-V": 1.99, "PBE0-D3(BJ)": 1.68, "r²SCAN-D4": 1.52, "B2GP-PLYP-D3(BJ)": 1.87, "CCSD(T)": 1.92}, "agreement": "They agree on its sign, and span 0.47 eV (24% of ωB97M-V's).", "of_which_eV": {"zero-point": 0.01, "spin–orbit": 0.04}}, "anion's_vertical_detachment_energy": {"eV": {"ωB97M-V": 2.12, "PBE0-D3(BJ)": 1.8, "r²SCAN-D4": 1.63, "B2GP-PLYP-D3(BJ)": 1.98, "CCSD(T)": 1.99}, "agreement": "They agree on its sign, and span 0.49 eV (23% of ωB97M-V's).", "of_which_eV": {"spin–orbit": 0.05}}, "the_ion's_relaxation_from_the_neutral's_structure_in_ωB97M-V_eV": -0.1, "the_extra_electron's_orbital_in_the_relaxed_anion_in_ωB97M-V": {"percent_on": {"W 6s": 64, "W 5d": 27}, "rms_radius_Å": 2.0, "without_that_electron_it_is_a": "quartet"}}, "breaking": {"a_threshold_is": "The least energy that an electron has to bring, for two parts at rest in their lowest forms. An ion can appear later than that, since no barrier or rate of breaking is calculated, and attachment happens only at the molecule's resonances, which aren't calculated either. A negative threshold means that the step gives out energy. To break a bond into neutrals or an ion pair, an electron usually has to excite the molecule first, which can take several eV more than the energy given. Only the breaks that are listed were calculated, and another, such as one within a ligand or the loss of H2 or HX, may need less.", "breaks": [{"parts": [{"species": "WBr", "name": "tungsten monobromide", "spins": {"WBr": "sextet", "WBr⁺": "quintet", "WBr⁻": "quintet"}, "in_ωB97M-V_eV": {"adiabatic ionisation energy": 7.81, "adiabatic electron affinity": 1.74}}, {"species": "O", "name": "oxygen atom", "spins": {"O": "triplet", "O⁺": "quartet", "O⁻": "doublet"}, "in_ωB97M-V_eV": {"adiabatic ionisation energy": 13.79, "adiabatic electron affinity": 1.47}}], "thresholds": [{"bond dissociation energy at 0 K": "WOBr → WBr + O", "eV": {"ωB97M-V": 7.43, "PBE0-D3(BJ)": 7.32, "r²SCAN-D4": 7.64, "B2GP-PLYP-D3(BJ)": 7.76, "CCSD(T)": 7.6}, "agreement": "They agree on its sign, and span 0.44 eV (6% of ωB97M-V's).", "of_which_eV": {"zero-point": -0.07, "spin–orbit": 0.07}}, {"dissociative ionisation": "e⁻ + WOBr → WBr⁺ + O + 2 e⁻", "eV": {"ωB97M-V": 15.24, "PBE0-D3(BJ)": 15.16, "r²SCAN-D4": 15.49, "B2GP-PLYP-D3(BJ)": 15.47, "CCSD(T)": 15.39}, "agreement": "They agree on its sign, and span 0.33 eV (2% of ωB97M-V's).", "of_which_eV": {"zero-point": -0.07, "spin–orbit": -0.07}, "dissociation_energy_of_WOBr⁺_into_these_in_ωB97M-V_eV": 6.82}, {"dissociative ionisation": "e⁻ + WOBr → WBr + O⁺ + 2 e⁻", "eV": {"ωB97M-V": 21.22, "PBE0-D3(BJ)": 21.15, "r²SCAN-D4": 21.33, "B2GP-PLYP-D3(BJ)": 21.4, "CCSD(T)": 21.1}, "agreement": "They agree on its sign, and span 0.30 eV (1% of ωB97M-V's).", "of_which_eV": {"zero-point": -0.07, "spin–orbit": 0.07}, "dissociation_energy_of_WOBr⁺_into_these_in_ωB97M-V_eV": 12.8}, {"dissociative attachment": "e⁻ + WOBr → WBr⁻ + O", "eV": {"ωB97M-V": 5.69, "PBE0-D3(BJ)": 5.92, "r²SCAN-D4": 6.3, "B2GP-PLYP-D3(BJ)": 6.16, "CCSD(T)": 5.87}, "agreement": "They agree on its sign, and span 0.61 eV (11% of ωB97M-V's).", "of_which_eV": {"zero-point": -0.08, "spin–orbit": -0.19}, "dissociation_energy_of_WOBr⁻_into_these_in_ωB97M-V_eV": 7.68}, {"dissociative attachment": "e⁻ + WOBr → WBr + O⁻", "eV": {"ωB97M-V": 5.96, "PBE0-D3(BJ)": 5.95, "r²SCAN-D4": 6.15, "B2GP-PLYP-D3(BJ)": 6.38, "CCSD(T)": 6.2}, "agreement": "They agree on its sign, and span 0.43 eV (7% of ωB97M-V's).", "of_which_eV": {"zero-point": -0.07, "spin–orbit": 0.07}, "dissociation_energy_of_WOBr⁻_into_these_in_ωB97M-V_eV": 7.95}, {"ion pair": "e⁻ + WOBr → WBr⁺ + O⁻ + e⁻", "eV": {"ωB97M-V": 13.77, "PBE0-D3(BJ)": 13.8, "r²SCAN-D4": 14.0, "B2GP-PLYP-D3(BJ)": 14.1, "CCSD(T)": 13.99}, "agreement": "They agree on its sign, and span 0.33 eV (2% of ωB97M-V's).", "of_which_eV": {"zero-point": -0.07, "spin–orbit": -0.08}}]}, {"parts": [{"species": "WO", "name": "tungsten monoxide", "spins": {"WO": "triplet", "WO⁺": "quartet", "WO⁻": "quartet"}, "in_ωB97M-V_eV": {"adiabatic ionisation energy": 8.07, "adiabatic electron affinity": 0.99}}, {"species": "Br", "name": "bromine atom", "spins": {"Br": "doublet", "Br⁺": "triplet", "Br⁻": "singlet"}, "in_ωB97M-V_eV": {"adiabatic ionisation energy": 11.71, "adiabatic electron affinity": 3.23}}], "thresholds": [{"bond dissociation energy at 0 K": "WOBr → WO + Br", "eV": {"ωB97M-V": 3.7, "PBE0-D3(BJ)": 4.1, "r²SCAN-D4": 4.36, "B2GP-PLYP-D3(BJ)": 3.88, "CCSD(T)": 3.72}, "agreement": "They agree on its sign, and span 0.66 eV (18% of ωB97M-V's).", "of_which_eV": {"zero-point": -0.02, "spin–orbit": -0.17}}, {"dissociative ionisation": "e⁻ + WOBr → WO⁺ + Br + 2 e⁻", "eV": {"ωB97M-V": 11.78, "PBE0-D3(BJ)": 11.84, "r²SCAN-D4": 11.94, "B2GP-PLYP-D3(BJ)": 11.76, "CCSD(T)": 11.68}, "agreement": "They agree on its sign, and span 0.26 eV (2% of ωB97M-V's).", "of_which_eV": {"zero-point": -0.02, "spin–orbit": -0.13}, "dissociation_energy_of_WOBr⁺_into_these_in_ωB97M-V_eV": 3.36}, {"dissociative ionisation": "e⁻ + WOBr → WO + Br⁺ + 2 e⁻", "eV": {"ωB97M-V": 15.41, "PBE0-D3(BJ)": 15.85, "r²SCAN-D4": 16.17, "B2GP-PLYP-D3(BJ)": 15.55, "CCSD(T)": 15.4}, "agreement": "They agree on its sign, and span 0.77 eV (5% of ωB97M-V's).", "of_which_eV": {"zero-point": -0.02, "spin–orbit": -0.22}, "dissociation_energy_of_WOBr⁺_into_these_in_ωB97M-V_eV": 6.99}, {"dissociative attachment": "e⁻ + WOBr → WO⁻ + Br", "eV": {"ωB97M-V": 2.72, "PBE0-D3(BJ)": 3.04, "r²SCAN-D4": 3.19, "B2GP-PLYP-D3(BJ)": 3.04, "CCSD(T)": 2.79}, "agreement": "They agree on its sign, and span 0.47 eV (17% of ωB97M-V's).", "of_which_eV": {"zero-point": -0.03, "spin–orbit": -0.27}, "dissociation_energy_of_WOBr⁻_into_these_in_ωB97M-V_eV": 4.71}, {"dissociative attachment": "e⁻ + WOBr → WO + Br⁻", "eV": {"ωB97M-V": 0.47, "PBE0-D3(BJ)": 0.83, "r²SCAN-D4": 1.03, "B2GP-PLYP-D3(BJ)": 0.64, "CCSD(T)": 0.46}, "agreement": "They agree on its sign, and span 0.57 eV (121% of ωB97M-V's).", "of_which_eV": {"zero-point": -0.02, "spin–orbit": -0.01}, "dissociation_energy_of_WOBr⁻_into_these_in_ωB97M-V_eV": 2.46}, {"ion pair": "e⁻ + WOBr → WO⁺ + Br⁻ + e⁻", "eV": {"ωB97M-V": 8.55, "PBE0-D3(BJ)": 8.57, "r²SCAN-D4": 8.61, "B2GP-PLYP-D3(BJ)": 8.53, "CCSD(T)": 8.42}, "agreement": "They agree on its sign, and span 0.19 eV (2% of ωB97M-V's).", "of_which_eV": {"zero-point": -0.02, "spin–orbit": 0.03}}]}], "notes": ["In ωB97M-V the lowest dissociative ionisation here is e⁻ + WOBr → WO⁺ + Br + 2 e⁻, at 11.78 eV. It's the lowest in the other methods too.", "In ωB97M-V the lowest dissociative attachment here is e⁻ + WOBr → WO + Br⁻, at 0.47 eV. It's the lowest in the other methods too."]}, "structures": [{"species": "WOBr", "spin": "quartet", "⟨S²⟩_in_ωB97M-V": 3.77, "spins_relaxed": ["doublet", "quartet"], "electronic_energies_of_other_low_spins_over_this_one_eV": {"doublet": {"ωB97M-V": 0.46, "PBE0-D3(BJ)": 0.57, "r²SCAN-D4": 0.38, "B2GP-PLYP-D3(BJ)": 0.47, "note": "This is a mixture of spins (⟨S²⟩ is 1.58 in ωB97M-V), so the pure doublet's gap may differ much."}}, "starts_relaxed": {"by the learned potential": 18, "by DFT": 10}, "in_ωB97X-D3(BJ)": {"parts": [{"part": "W", "count": 1, "Hirshfeld_charge_e": 0.49, "Hirshfeld_spin": 2.94}, {"part": "O", "count": 1, "distances_Å": {"W–O": 1.684}, "Hirshfeld_charge_e": -0.32, "Hirshfeld_spin": -0.01}, {"part": "Br", "count": 1, "distances_Å": {"W–Br": 2.44}, "Hirshfeld_charge_e": -0.17, "Hirshfeld_spin": 0.08}], "angles_degrees": {"Br–W–O": [139]}, "zero_point_energy_eV": 0.089, "harmonic_wavenumbers_cm⁻¹": "113 269 1055", "atoms_Å": "W 0.000 0.000 0.000; O 1.533 -0.684 0.133; Br -2.090 -0.363 -1.206"}}, {"species": "WOBr⁺", "spin": "triplet", "⟨S²⟩_in_ωB97M-V": 2.01, "spins_relaxed": ["singlet", "triplet", "quintet"], "electronic_energies_of_other_low_spins_over_this_one_eV": {"singlet": {"ωB97M-V": 0.28, "PBE0-D3(BJ)": 0.34, "r²SCAN-D4": 0.22, "B2GP-PLYP-D3(BJ)": 0.28, "note": "This is a mixture of spins (⟨S²⟩ is 0.96 in ωB97M-V), so the pure singlet's gap may differ much. It's probably about twice as large."}}, "starts_relaxed": {"by the learned potential": 60, "by DFT": 18}, "in_ωB97X-D3(BJ)": {"parts": [{"part": "W", "count": 1, "Hirshfeld_charge_e": 1.03, "Hirshfeld_spin": 1.95}, {"part": "O", "count": 1, "distances_Å": {"W–O": 1.642}, "Hirshfeld_charge_e": -0.16, "Hirshfeld_spin": -0.06}, {"part": "Br", "count": 1, "distances_Å": {"W–Br": 2.323}, "Hirshfeld_charge_e": 0.12, "Hirshfeld_spin": 0.1}], "angles_degrees": {"Br–W–O": [110]}, "zero_point_energy_eV": 0.103, "harmonic_wavenumbers_cm⁻¹": "191 328 1145", "atoms_Å": "W 0.000 0.000 0.000; O 1.391 -0.869 -0.079; Br -1.594 -0.885 -1.440"}}, {"species": "WOBr⁻", "spin": "triplet", "⟨S²⟩_in_ωB97M-V": 2.03, "spins_relaxed": ["singlet", "triplet", "quintet"], "electronic_energies_of_other_low_spins_over_this_one_eV": {"singlet": {"ωB97M-V": 0.36, "PBE0-D3(BJ)": 0.27, "r²SCAN-D4": -0.06, "B2GP-PLYP-D3(BJ)": 0.27, "note": "This is a mixture of spins (⟨S²⟩ is 1.00 in ωB97M-V), so the pure singlet's gap may differ much. It's probably about twice as large."}}, "starts_relaxed": {"by the learned potential": 60, "by DFT": 18}, "in_ωB97X-D3(BJ)": {"parts": [{"part": "W", "count": 1, "Hirshfeld_charge_e": -0.16, "Hirshfeld_spin": 2.04}, {"part": "O", "count": 1, "distances_Å": {"W–O": 1.714}, "Hirshfeld_charge_e": -0.45, "Hirshfeld_spin": -0.06}, {"part": "Br", "count": 1, "distances_Å": {"W–Br": 2.541}, "Hirshfeld_charge_e": -0.39, "Hirshfeld_spin": 0.02}], "angles_degrees": {"Br–W–O": [157]}, "zero_point_energy_eV": 0.078, "harmonic_wavenumbers_cm⁻¹": "54 209 994", "atoms_Å": "W 0.000 0.000 0.000; O 1.268 -1.137 0.198; Br -1.077 2.276 -0.337"}}], "notes_on_the_results": {"doubts": ["CCSD(T) is unsure, since its triples move it by 0.66 eV for e⁻ + WOBr → WBr + O⁺ + 2 e⁻ (and over 0.6 eV for 1 more threshold).", "The methods disagree on the spin of WOBr⁻: the singlet is lower in r²SCAN-D4, by up to 0.06 eV. The relaxed WOBr⁻ is taken as the triplet in every method.", "The methods disagree on the spin of WBr⁻: the septet is lower in r²SCAN-D4, by up to 0.07 eV. The relaxed WBr⁻ is taken as the quintet in every method.", "The methods disagree on the spin of WO: the singlet is lower in r²SCAN-D4, by up to 0.03 eV. The relaxed WO is taken as the triplet in every method."]}, "run_times": ["search over shapes, conformers and spins, with the learned potential OrbMol-v2 (3 atoms): 14 s on 4 vCPUs (AMD EPYC).", "ωB97X-D3(BJ) relaxations of a neutral species, with its vibrations, and its single points in four functionals and with spin–orbit coupling, and its ions at that structure, its Hartree–Fock orbitals and its dipole in small fields, in PySCF, 5 runs (1 to 3 atoms): 18 to 679 s each on 4 vCPUs (AMD EPYC).", "CCSD(T) in a quadruple-zeta basis, in PySCF, 9 runs (2 to 3 atoms): 83 to 373 s each on 8 vCPUs (AMD EPYC, Intel Xeon).", "search over the ions' shapes, conformers and spins, with the learned potential OrbMol-v2 (3 atoms): 28 s on 4 vCPUs (AMD EPYC).", "ωB97X-D3(BJ) relaxations of a cation, with its vibrations, and its single points in four functionals and with spin–orbit coupling, in PySCF, 5 runs (1 to 3 atoms): 7 to 654 s each on 4 vCPUs (AMD EPYC, Intel Xeon).", "ωB97X-D3(BJ) relaxations of an anion, with its vibrations, and its single points in four functionals and with spin–orbit coupling, in PySCF, 5 runs (1 to 3 atoms): 10 to 945 s each on 4 vCPUs (AMD EPYC, Intel Xeon).", "CCSD(T) in a quadruple-zeta basis, in PySCF, 9 runs (1 to 2 atoms): 5 to 152 s each on 4 vCPUs (AMD EPYC)."]}